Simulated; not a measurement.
{"formula": "Cs4SnGeS6", "space_group": "Cm", "property": "orbital make-up of the electronic states", "method": {"name": "r²SCAN+rVV10, with Löwdin's projections of the states", "program": "our DFT code", "known_error": "In our tests on 61 crystals, our DFT code and VASP agreed within 0.05 eV on a centre and 1 point on a share nine times in ten, but another choice of orbitals often changes a share by 10 to 60% of itself, and typically moves a centre by 0.1 eV, or by 0.3 for an early metal's d and 0.7 for a metal's p."}, "notes": ["Our DFT code projects the states on free atoms' orbitals, made orthogonal by Löwdin's method, and our own script averages over energy, so counts and shares are approximate.", "A shell's centre is the mean energy of the middle 80% of its filled states, over all its element's atoms, and its marks are the means around their 10% and 90% points. Its count includes its share of the bonds, so a formally empty shell has one too.", "Energies are from the valence-band top, and states are counted down to −17 eV. A shell may have gaps between its marks, so its centre is a mean and needn't be a level. Weight in a distant band can pull a mark far out, and the centre too.", "The shares of the highest filled and the lowest empty state are means over any states that are degenerate with them. Those within 0.3 eV can differ, since a flatter band nearby can outweigh that state.", "The rest of the states lies in shells that aren't named, such as most elements' outer s, or in no orbital, as between the atoms. Most metals' empty p shells aren't projected on, so their neighbours' counts and shares take in part of that weight.", "The empty d shell of Cs isn't projected on, so the other atoms' shares take in part of that weight.", "These states are calculated without spin–orbit coupling, which would split Cs 5p and Sn 5p.", "The remaining notes are on the crystal's structure and ground state.", "The gap in r²SCAN+rVV10 is typically 20 to 30% too narrow, by our tests."], "values": {"filled_shells": {"Cs 5p": {"electrons_per_atom": 6.0, "centre_eV": -7.35, "lower_mark_eV": -7.6, "upper_mark_eV": -7.1}, "Sn 5s": {"electrons_per_atom": 1.1, "centre_eV": -7.8, "lower_mark_eV": -13.0, "upper_mark_eV": -5.4}, "Sn 5p": {"electrons_per_atom": 2.0, "centre_eV": null, "lower_mark_eV": null, "upper_mark_eV": -1.9}, "Ge 4s": {"electrons_per_atom": 1.2, "centre_eV": -9.39, "lower_mark_eV": -13.6, "upper_mark_eV": -6.1}, "Ge 4p": {"electrons_per_atom": 2.2, "centre_eV": null, "lower_mark_eV": null, "upper_mark_eV": -2.1}, "S 3p": {"electrons_per_atom": 4.9, "centre_eV": -1.27, "lower_mark_eV": -4.3, "upper_mark_eV": -0.2}}, "shares_within_0.3_eV_of_the_valence_band_top_percent": {"S 3p": 96, "the rest": 3}, "shares_within_0.3_eV_of_the_conduction_band_bottom_percent": {"S 3p": 46, "Sn 5s": 23, "Ge 4s": 9, "Ge 4p": 4, "Sn 5p": 2, "the rest": 16}, "shares_of_the_highest_filled_state_percent": {"S 3p": 97, "the rest": 3}, "shares_of_the_lowest_empty_state_percent": {"S 3p": 39, "Sn 5s": 19, "Ge 4s": 13, "Ge 4p": 5, "Sn 5p": 4, "the rest": 20}}, "structure": {"cell": {"a": 13.92, "b": 7.198, "c": 10.044, "beta": 124.5}, "sites": [["Cs", "2a", 0, 0, 0], ["Cs", "2a", 0.1619, 0, 0.7199], ["Cs", "2a", 0.3823, 0, 0.5411], ["Cs", "2a", 0.7753, 0, 0.1745], ["Sn", "2a", 0.6943, 0, 0.5431], ["Ge", "2a", 0.4576, 0, 0.1736], ["S", "2a", 0.2872, 0, 0.1318], ["S", "2a", 0.4668, 0, 0.9661], ["S", "2a", 0.6886, 0, 0.7711], ["S", "2a", 0.8775, 0, 0.5848], ["S", "4b", 0.0667, 0.2583, 0.3471]], "relaxed_in": "r²SCAN+rVV10", "starting_structure": "a calculated one from the Open Quantum Materials Database"}, "ground_state": {"method": "r²SCAN+rVV10", "program": "our DFT code", "energy_above_hull_meV_per_atom": 2, "magnetic_order": "none"}, "notes_on_the_results": {"notes": ["Part of Sn 5p lies far down, among the s bands, which pull its lower mark down to −11.8 eV, and can pull its centre too, which comes out at −5.13 eV, so neither is given as a value.", "Part of Ge 4p lies far down, among the s bands, which pull its lower mark down to −11.9 eV, and can pull its centre too, which comes out at −5.63 eV, so neither is given as a value.", "The highest energy at which Cs 5p holds most of the states is −7.14 eV, and the next band begins 0.60 eV above that.", "The remaining notes are on the crystal's structure and ground state.", "The crystal's relaxation began in space group P1 with 12 atoms in the primitive cell, and ended within 0.03 Å of the higher symmetry of space group Cm."]}, "run_times": {"this_property": ["Our DFT code, r²SCAN+rVV10 single point with density of states (12 atoms, 60 k-points, 560-point k-mesh for the density of states): 4.8 min on 16 vCPUs (Intel Xeon)."]}}